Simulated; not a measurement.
{"series": "SiH2Cl2* → SiH2Cl* + Cl* on NiSi₂(111)", "what_changes": "the layer that covers the face", "about": "These values are gathered from the members' own records, and the series may have further members that aren't given here. A pair of members is compared in the methods that have both. The methods disagree on it if two put it in opposite orders, each by more than any stated margin, and it's otherwise too close to tell if one is within that margin. Signs are counted likewise. A percentage is null where the mean size is within the margin. Agreement between methods doesn't show that they're right.", "quantities": [{"quantity": "the top above the free molecule, in eV", "methods_and_checks": ["Plane-wave PAW DFT. rev-vdW-DF2 made the structures and vibrations, from starts that learned potentials proposed, and r²SCAN+rVV10, optB88-vdW and RPBE are single points on those structures. optB88-vdW is close kin to rev-vdW-DF2, so their agreement shows little. RPBE has no dispersion, so it binds large fragments too weakly, to the slab and to each other. A star marks what is adsorbed. Energies are electronic, with no zero-point energy unless they say so. PET-MAD ran with D3 dispersion. A covered cell keeps its whole layer, and no barrier to getting through that is counted. Against 15 barriers of small molecules on Ru, Rh, Ir and NiAl, derived from measurements (three are those of functionals that match molecular beams, one of them RPBE), the mean absolute error was 0.41 eV (46% of the mean size) in rev-vdW-DF2, 0.50 (55%) in r²SCAN+rVV10, 0.35 (39%) in optB88-vdW and 0.16 (18%) in RPBE. On average rev-vdW-DF2 put the 7 from the gas 0.56 eV (77%) too low, the 5 splittings on the surface 0.29 eV (31%) too low and the 3 recombinations 0.28 eV (22%) too high. In rev-vdW-DF2, 29 differences between them of over 0.2 eV (0.87 on average) were 58% off, and 86% had the right sign. So rev-vdW-DF2 missed our pass mark (0.2 eV and 25%, with differences under 50% off and 85% right in sign). RPBE met it. Trends between faces are barely tested. No measured case had a halogen, a precursor or a large ligand, or was on Mo or a silicide. That check is of clean faces. Among spectators only two values were checked, water's binding among O on Ru and CO's barrier to burning among O on Rh (with 0.44 of a layer, against the measured 0.5), and the mean absolute error was 0.18 eV (20% of the mean size) in rev-vdW-DF2, 0.33 (37%) in r²SCAN+rVV10, 0.18 (21%) in optB88-vdW and 0.27 (30%) in RPBE. These are too few for a pass."], "members": [{"member": "none", "rev-vdW-DF2": 0.22, "r²SCAN+rVV10": 0.31, "optB88-vdW": 0.15, "RPBE": 1.04}, {"member": "PF3*, 2 in the cell, or 1.7 a nm²", "note": "On the lowest proposed path DFT couldn't converge this step's saddle, so the barrier is only an estimate, which may be too high or too low. Its own record lists doubts.", "rev-vdW-DF2": 0.1, "r²SCAN+rVV10": 0.22, "optB88-vdW": -0.02, "RPBE": 0.95}, {"member": "CO*, 9 in the cell, or 7.8 a nm²", "note": "Its own record lists doubts. ", "r²SCAN+rVV10": 0.13, "optB88-vdW": 0.12, "RPBE": 1.04}, {"member": "Cl*, 10 in the cell, or 8.7 a nm²", "note": "Its own record lists doubts. ", "r²SCAN+rVV10": 3.1, "optB88-vdW": 2.79, "RPBE": 4.68}, {"member": "Ni*, 18 in the cell, or 15.6 a nm²", "note": "Its own record lists doubts.", "rev-vdW-DF2": -1.61, "r²SCAN+rVV10": -2.03, "optB88-vdW": -1.35, "RPBE": -0.44}, {"member": "Si*, 18 in the cell, or 15.6 a nm²", "note": "Its own record lists doubts.", "rev-vdW-DF2": 0.26, "r²SCAN+rVV10": 0.32, "optB88-vdW": 0.21, "RPBE": 1.05}]}]}